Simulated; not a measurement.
{"formula": "Na3Y3MnS8", "space_group": "R-3m", "property": "band gap", "method": {"name": "HSE06, without phonons or spin–orbit coupling", "program": "dft", "known_error": "In our tests on 44 magnetic insulators of 3d metals, HSE06 missed the measured gap, mostly an edge of absorption, by 0.7 eV on average, and was usually too wide."}, "notes": ["Whether the gap is direct is judged in the zone of the magnetic cell, which is twice as large as the crystal's primitive cell and folds its bands.", "The remaining notes are on the crystal's structure and ground state.", "r²SCAN can choose the wrong magnetic order, or give one to a crystal that really has none."], "values": {"band_gap_eV": 1.3, "gap_type": "indirect", "least_direct_gap_eV": 1.44}, "structure": {"cell": {"a": 7.748, "c": 19.97}, "sites": [["Na", "9d", 0.5, 0, 0.5], ["Y", "9e", 0.5, 0, 0], ["Mn", "3a", 0, 0, 0], ["S", "6c", 0, 0, 0.2567], ["S", "18h", 0.1491, 0.8509, 0.0699]], "relaxed_in": "r²SCAN", "starting_structure": "a calculated one from the Alexandria database"}, "ground_state": {"method": "r²SCAN", "program": "dft", "energy_above_hull_meV_per_atom": 67, "band_gap_eV": 0.92, "magnetic_order": "antiferromagnetic"}, "run_times": {"this_property": ["HSE06 single point with band energies, 2 runs (30 atoms, 12 k-points, bands at 7 k-points, spin-polarised): 97 s to 2.5 min each on 32 vCPUs (Intel Xeon).", "PBEsol+U single point, 6 runs (30 atoms, 6 k-points, spin-polarised): 21 to 41 s each on 4 vCPUs (Intel Xeon), summing to 2.5 min.", "PBEsol+U search for the lowest filling of the orbitals (30 atoms, 6 k-points, spin-polarised, light settings): 22 s on 4 vCPUs (Intel Xeon).", "Together these used 2.4 vCPU-hours."]}}